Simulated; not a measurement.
{"formula": "Cd2SiO4", "space_group": "Fddd", "property": "relaxed structure and ground state", "method": {"name": "AM05", "program": "VASP 6.6.1", "in_general": "The crystal is relaxed with density functional theory in VASP, a plane-wave PAW code, using AM05, a GGA functional, with spin. DFT starts from a learned potential's guess (PET-MAD or PET-OMat) where that lies near the starting structure, and from the starting structure too where the guess goes far. A few collinear magnetic orders are tried wherever a moment survives, and the relaxation keeps the starting symmetry unless such an order lowers it. All this is at 0 K, for perfectly ordered crystals, without zero-point energy, spin–orbit coupling, a Hubbard U or long-range dispersion forces. VASP gives the energies, forces and stresses, and our own optimiser moves the atoms and the cell, with the stress corrected for the finite cutoff."}, "values": {"volume_Å3_per_atom": 12.56, "density_g_per_cm3": 5.99, "band_gap_eV": 1.65, "least_direct_gap_eV": 1.76, "magnetic_order": "none"}, "structure": {"origin_choice": 2, "cell": {"a": 6.03, "b": 9.883, "c": 11.804}, "sites": [["Cd", "16f", 0.125, 0.4385, 0.125], ["Si", "8a", 0.125, 0.125, 0.125], ["O", "32h", 0.0304, 0.2705, 0.4497]], "relaxed_in": "AM05", "starting_structure": "a calculated one from the Materials Project", "before_relaxation": {"space_group": "Fddd", "origin_choice": 2, "cell": {"a": 6.018, "b": 9.836, "c": 11.923}, "sites": [["Cd", "16f", 0.125, 0.4408, 0.125], ["Si", "8a", 0.125, 0.125, 0.125], ["O", "32h", 0.0307, 0.2712, 0.4487]]}}, "notes_on_the_results": {"notes": ["Relaxed Cd₂SiO₄: space group Fddd, 14 atoms in the primitive cell, 12.56 Å³ per atom, 5.99 g/cm³", "Neighbours: Cd has 6 O (2 at 2.18, 2 at 2.40 and 2 at 2.43 Å) [distorted CdO₆ trigonal prism]. Si has 4 O at 1.65 Å [SiO₄ tetrahedron, angles 103 to 115°]. O has 1 Si at 1.65 Å and 3 Cd (1 at 2.18, 1 at 2.40 and 1 at 2.43 Å). The shortest Cd–Si distance is 3.10 Å and Cd–Cd 3.27 Å.", "Elemental O couldn't be calculated in AM05, so there is no formation energy.", "Magnetism: no moments survive from a start with parallel spins.", "Band gap (AM05): 1.65 eV, indirect, from a point near k = (0, 0, 0.71) to Γ. The least direct gap is 1.76 eV, at Γ. Here k is in the reciprocal axes of the conventional cell."]}, "run_times": {"this_calculation": ["VASP, AM05 single point, 2 runs (14 atoms): 41 s (32 k-points, spin-polarised, light settings) and 62 s (5×5×5 k-mesh) on 16 vCPUs (AMD EPYC).", "The learned potential PET-OMat, finite-difference Hessian to precondition DFT's relaxation (14 atoms): 11 s on 4 vCPUs (AMD EPYC).", "VASP, AM05 relaxation (14 atoms, 32 k-points, 4 steps): 90 s on 16 vCPUs (Intel Xeon).", "VASP, AM05 single point with band energies (14 atoms, 63 k-points, bands at 101 k-points): 2.4 min on 16 vCPUs (AMD EPYC).", "Together these used 91 vCPU-minutes."]}}